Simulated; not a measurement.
{"formula": "Ru4Rh3Pt2", "space_group": "C2/m", "property": "electric field gradients and quadrupole couplings", "method": {"name": "r²SCAN", "program": "dft", "known_error": "These runs use's own PAW data, which differ from the ground state's."}, "notes": ["The gradients are for atoms at rest. Vzz is the tensor's principal value of largest size. A coupling is the size of eQVzz/h, for the isotope's tabulated quadrupole moment Q (Stone, IAEA, INDC(NDS)-0833, 2021). A site's number counts its element's sites in the structure's order.", "Spin–orbit coupling is left out, which can move the gradients at and beside Pt. In our tests it moved some heavy elements' by next to nothing, and Bi's in Bi₂Se₃ by over half.", "We haven't compared a gradient at Pt with measurement, so the known error doesn't cover it."], "caution": "Some of these results are doubtful; see the notes after them.", "values": {"sites": {"Ru1": {"Vzz_1e21_V_per_m2": -1.3, "asymmetry": 0.93, "isotope": "101Ru", "quadrupole_coupling_size_MHz": 14.5, "highest_NQR_line_MHz": 3.87}, "Ru2": {"Vzz_1e21_V_per_m2": -0.94, "asymmetry": 0.29, "isotope": "101Ru", "quadrupole_coupling_size_MHz": 10.4, "highest_NQR_line_MHz": 3.08}, "Rh1": {"Vzz_1e21_V_per_m2": -1.58, "asymmetry": 0.35}, "Rh2": {"Vzz_1e21_V_per_m2": -0.89, "asymmetry": 0.06}, "Pt": {"Vzz_1e21_V_per_m2": 0.68, "asymmetry": 0.02, "Vzz_axis": "at 12° to its shortest bond (to Ru)"}}}, "structure": {"cell": {"a": 11.497, "b": 3.808, "c": 6.049, "beta": 108.55}, "sites": [["Ru", "4i", 0.1092, 0, 0.6746], ["Ru", "4i", 0.3311, 0, 0.0039], ["Rh", "2a", 0, 0, 0], ["Rh", "4i", 0.4502, 0, 0.6718], ["Pt", "4i", 0.2229, 0, 0.3305]], "relaxed_in": "r²SCAN", "starting_structure": "a calculated one from the Alexandria database"}, "ground_state": {"method": "r²SCAN", "program": "dft", "energy_above_hull_meV_per_atom": 33, "magnetic_order": "none"}, "notes_on_the_results": {"notes": ["At Pt, a coarser mesh of k-points changes the gradient by 12%.", "By Löwdin's projections in the DFT code, Pt's d orbitals hold 8.83 electrons, and dxy + dx²−y² − (dxz + dyz)/2 − dz² is +0.03, with z along the axis of Vzz. These counts move charge from anions to cations, so they compare only between sites with like neighbours, and to about 0.03 electron. A positive imbalance makes Vzz more positive, but uneven p orbitals, which aren't counted, often outweigh it.", "The gradient at Pt is what is left of large parts that cancel.", "At Ru1, Ru2, Rh1 and Rh2, a coarser mesh of k-points may change the gradient by up to a quarter, or by 0.04 × 10²¹ V/m² where it is small.", "Where the asymmetry is near 1, Vzz's sign and axis say little."]}, "run_times": {"this_property": ["r²SCAN single point with electric field gradients (9 atoms, 3,402 k-points): 59 s on 16 vCPUs (Intel Xeon).", "r²SCAN single point with electric field gradients on a coarser k-mesh as a check (9 atoms, 1,617 k-points): 84 s on 4 vCPUs (Intel Xeon).", "r²SCAN single point (9 atoms, 784 k-points): 18 s on 16 vCPUs (AMD EPYC).", "Together these used 26 vCPU-minutes."]}}